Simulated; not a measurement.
{"formula": "MgInGa", "space_group": "Amm2", "property": "plasma frequency and Fermi velocity", "method": {"name": "r²SCAN", "program": "The DFT code and BoltzTraP2 26.3.1", "known_error": "In our tests on 28 metals, its plasma frequencies missed the measured ones by 13% in the median and were mostly too high, most of all in the magnets Fe and FeSn, at 1.7 and 2.6 times the measured."}, "notes": ["BoltzTraP2 interpolated the bands from 1184 irreducible k-points. The sums over the Fermi surface are at 300 K, without spin–orbit coupling. The plasma frequency is Drude's, unscreened. All electrons are taken to have one mean free path λ, which isn't calculated. Correlations that make electrons heavier are left out."], "structure": {"cell": {"a": 4.237, "b": 4.507, "c": 13.206}, "sites": [["Mg", "2a", 0, 0, 0], ["Mg", "2a", 0, 0, 0.3224], ["In", "2a", 0, 0, 0.6535], ["In", "2b", 0.5, 0, 0.8322], ["Ga", "2b", 0.5, 0, 0.1577], ["Ga", "2b", 0.5, 0, 0.4876]], "relaxed_in": "r²SCAN", "starting_structure": "a calculated one from the Alexandria database"}, "values": {"plasma_frequency_eV": 8.64, "rms_fermi_velocity_1e5_m_per_s": 12.8, "resistivity_times_mean_free_path_1e-16_ohm_m2": 8.86, "lowest_plasma_frequency_eV": 8.4, "highest_plasma_frequency_eV": 8.98, "resistivity_times_mean_free_path_along_best_axis_1e-16_ohm_m2": 8.19, "resistivity_times_mean_free_path_along_worst_axis_1e-16_ohm_m2": 9.32}, "ground_state": {"method": "r²SCAN", "program": "dft", "energy_above_hull_meV_per_atom": 90, "magnetic_order": "none"}, "notes_on_the_results": {"notes": ["The plasma frequency is 8.98 eV along b, 8.53 along c and 8.40 along a, with a root mean square of 8.64. On their own k-mesh, these sums have 0.36 states per eV and atom at the Fermi level.", "The resistivity times λ is 8.19 × 10⁻¹⁶ Ω m² along b, 9.18 along c and 9.32 along a, with a harmonic mean of 8.86.", "The remaining notes are on the crystal's structure and ground state.", "The crystal's relaxation began in space group Pm with 6 atoms in the primitive cell, and ended within 0.03 Å of the higher symmetry of space group Amm2.", "The crystal lies 90 meV per atom above another structure of this formula, one from Alexandria in space group F-43m."]}, "run_times": {"this_property": ["r²SCAN single point with band energies (6 atoms, 324 k-points, bands at 176 k-points): 32 s on 4 vCPUs (Intel Xeon).", "r²SCAN single point with band energies, 4 runs (6 atoms, 324 k-points): from 12 s (bands at 320 k-points) to 30 s (bands at 456 k-points) on 16 vCPUs, summing to 1.7 min.", "BoltzTraP2, band interpolation and Boltzmann transport, 3 runs (6 atoms, 5 bands): from 10 s (176 irreducible k-points) to 16 s (1,184 irreducible k-points) on 4 vCPUs (Intel Xeon), summing to 36 s.", "Together these used 31 vCPU-minutes."]}}